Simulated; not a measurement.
{"formula": "SrIrIn4", "space_group": "Pmma", "property": "plasma frequency and Fermi velocity", "method": {"name": "r²SCAN", "program": "The DFT code and BoltzTraP2 26.3.1", "known_error": "In our tests on 28 metals, its plasma frequencies missed the measured ones by 13% in the median and were mostly too high, most of all in the magnets Fe and FeSn, at 1.7 and 2.6 times the measured."}, "notes": ["BoltzTraP2 interpolated the bands from 330 irreducible k-points. The sums over the Fermi surface are at 300 K, without spin–orbit coupling. The plasma frequency is Drude's, unscreened. All electrons are taken to have one mean free path λ, which isn't calculated. Correlations that make electrons heavier are left out."], "structure": {"cell": {"a": 8.696, "b": 4.346, "c": 7.694}, "sites": [["Sr", "2e", 0.25, 0, 0.3949], ["Ir", "2e", 0.25, 0, 0.811], ["In", "2a", 0, 0, 0], ["In", "2f", 0.25, 0.5, 0.0589], ["In", "4j", 0.0671, 0.5, 0.6919]], "relaxed_in": "r²SCAN", "starting_structure": "a calculated one from the Materials Project"}, "values": {"plasma_frequency_eV": 3.35, "rms_fermi_velocity_1e5_m_per_s": 6.72, "resistivity_times_mean_free_path_1e-16_ohm_m2": 31.1, "lowest_plasma_frequency_eV": 2.74, "highest_plasma_frequency_eV": 4.15, "resistivity_times_mean_free_path_along_best_axis_1e-16_ohm_m2": 20.7, "resistivity_times_mean_free_path_along_worst_axis_1e-16_ohm_m2": 44.4}, "ground_state": {"method": "r²SCAN", "program": "dft", "energy_above_hull_meV_per_atom": 0, "magnetic_order": "none"}, "notes_on_the_results": {"notes": ["The plasma frequency is 4.15 eV along b, 3.00 along c and 2.74 along a, with a root mean square of 3.35.", "The resistivity times λ is 20.7 × 10⁻¹⁶ Ω m² along b, 39.1 along c and 44.4 along a, with a harmonic mean of 31.1."]}, "run_times": {"this_property": ["r²SCAN single point with band energies, 5 runs (12 atoms, 168 k-points): from 11 s (bands at 60 k-points) to 24 s (bands at 320 k-points) on 16 vCPUs (AMD EPYC), summing to 1.7 min.", "BoltzTraP2, band interpolation and Boltzmann transport, 3 runs (12 atoms, 5 bands): from 5 s (60 irreducible k-points) to 5 s (330 irreducible k-points) on 4 vCPUs (Intel Xeon), summing to 15 s.", "Together these used 28 vCPU-minutes."]}}